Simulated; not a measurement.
{"material": "amorphous B₀.₇Si₀.₃O₁.₆₅ on GaN", "family": "amorphous insulators on GaN and silicon carbide", "design": {"channel": "GaN", "host": "B", "guest": "Si", "share": 0.3, "nitrogen": 0}, "what": "one cell of amorphous B₀.₇Si₀.₃O₁.₆₅", "formula": "B32O76Si14", "method": "Quenched from the melt with the learned potential PET-MAD, which also gave the vibrations, and relaxed with its cell in r²SCAN (our DFT code). The gap with vibrations is from one snapshot, so its difference from the gap at rest is noisy. A gap is at Γ. It passes over one filled level for every 20 anions, and up to as many empty ones that are spread over fewer than ten atoms. The optical permittivity is from r²SCAN in VASP.", "check_against_measurements": {"summary": "Barriers for holes were compared with 18 photoemission values from three groups, mostly of simple oxides on GaN. A change of insulator within one group's values was 0.63 eV off, against 1.03 eV for predicting no change, but among the metal oxides alone it was hardly better than predicting no change. Barriers for electrons failed the same check (1.6 eV off, no better than no change), and oxynitrides, the interface's own dipole and the other properties are unchecked.", "properties": {"barrier for holes": {"bar": "missed, with an error in a change of 0.63 eV, where 0.5 was allowed and predicting no change gives 1.03", "least_change_taken_as_resolved": "0.65 eV"}}, "failed": {"barrier for electrons": "an error in a change of 1.63 eV, against a bar of 0.50 and 1.60 for predicting no change"}}, "known_limit": "Against 12 measured cases on GaN and SiC, ten of this method's conduction edges were within about 0.8 eV, as often high as low. MgO's was about 3 eV too low, and that of an oxide of Al and Ti 1.5 eV too high. So a change in the barrier for electrons between insulators was no better than predicting none.", "caveats": ["By our own rule, a cell is partly crystallised if its cations' strongest Bragg peak is over half a perfect crystal's. Glassy ones have 0.15 to 0.4 of it, and some lie between.", "The hybrid's gaps of these glasses can miss those of real films by about 2 eV either way. Silica's is 9.9 eV against a measured 8.9 (Afanas'ev and Stesmans, 2000), and MgO's barriers on GaN are 2.3 eV for holes and 0.1 for electrons, against a measured 1.2 and 2.8 (Supardan and colleagues, 2019)."], "quench_ps": 14.4, "partly_crystallised": false, "density_g_cm3": 1.853, "optical_permittivity_zz": 2.035, "gap_ev": {"r2scan": 6.555, "hse06": 7.649, "dielectric_dependent_pbe0": 10.887, "dielectric_dependent_pbe0_with_vibrations": 10.368}, "cations": {"B": {"anions_around": 3.031, "median_bond_angstrom": 1.365}, "Si": {"anions_around": 4.0, "median_bond_angstrom": 1.618}}, "largest_force_left_ev_angstrom": 0.041, "structure_from_learned_potential": {"lattice_angstrom": [[11.864, 0.0, 0.0], [0.0, 11.864, 0.0], [0.0, 0.0, 11.864]], "sites_fractional": [["O", 0.3403, 0.2379, 0.0544], ["O", 0.4612, 0.191, 0.6225], ["O", 0.769, 0.4142, 0.1486], ["O", 0.5667, 0.8505, 0.8069], ["B", 0.5042, 0.7811, 0.7399], ["O", 0.4319, 0.8178, 0.4257], ["O", 0.7164, 0.6, 0.0946], ["B", 0.1871, 0.5599, 0.8532], ["B", 0.7773, 0.2643, 0.8702], ["Si", 0.6897, 0.0461, 0.5026], ["O", 0.907, 0.6692, 0.6787], ["O", 0.1213, 0.1082, 0.4976], ["O", 0.7856, 0.5738, 0.3885], ["B", 0.9259, 0.7489, 0.5952], ["O", 0.4257, 0.3969, 0.7176], ["B", 0.034, 0.3302, 0.7282], ["O", 0.7329, 0.6031, 0.6021], ["Si", 0.4246, 0.7806, 0.1351], ["O", 0.4251, 0.1979, 0.4301], ["B", 0.2172, 0.4494, 0.5184], ["O", 0.768, 0.0439, 0.3924], ["O", 0.8809, 0.0553, 0.2046], ["O", 0.1122, 0.4954, 0.9137], ["B", 0.401, 0.3257, 0.8053], ["O", 0.423, 0.7125, 0.7832], ["O", 0.1123, 0.853, 0.2149], ["B", 0.0617, 0.8219, 0.1148], ["O", 0.8392, 0.3609, 0.8736], ["O", 0.5285, 0.3011, 0.049], ["O", 0.3795, 0.0081, 0.4396], ["B", 0.5792, 0.5323, 0.9185], ["B", 0.1117, 0.8067, 0.6728], ["O", 0.2255, 0.5661, 0.5447], ["O", 0.6925, 0.2445, 0.9472], ["B", 0.4519, 0.2183, 0.073], ["B", 0.2669, 0.5097, 0.2975], ["O", 0.0661, 0.0914, 0.093], ["O", 0.8734, 0.6824, 0.9702], ["B", 0.2219, 0.8405, 0.2461], ["O", 0.1196, 0.419, 0.4624], ["Si", 0.7356, 0.6794, 0.9828], ["O", 0.3373, 0.5588, 0.2219], ["O", 0.2044, 0.0929, 0.71], ["O", 0.7652, 0.0472, 0.6165], ["Si", 0.7516, 0.6676, 0.4818], ["O", 0.6059, 0.9398, 0.503], ["Si", 0.9904, 0.137, 0.1955], ["O", 0.0089, 0.0579, 0.6962], ["B", 0.4429, 0.5935, 0.2581], ["O", 0.3247, 0.3542, 0.8852], ["B", 0.502, 0.1798, 0.5154], ["B", 0.0724, 0.0098, 0.0129], ["O", 0.9096, 0.5539, 0.119], ["O", 0.9427, 0.2652, 0.1767], ["O", 0.4777, 0.1194, 0.1248], ["O", 0.0169, 0.8167, 0.6065], ["B", 0.1437, 0.1275, 0.3863], ["B", 0.1185, 0.3799, 0.9157], ["O", 0.9817, 0.5438, 0.3862], ["O", 0.5952, 0.1018, 0.7431], ["O", 0.6476, 0.6238, 0.8939], ["O", 0.7469, 0.9716, 0.8316], ["O", 0.6369, 0.7298, 0.4451], ["O", 0.4918, 0.5423, 0.351], ["B", 0.3492, 0.115, 0.4062], ["Si", 0.1121, 0.0116, 0.7773], ["O", 0.6269, 0.4294, 0.9311], ["O", 0.6628, 0.0206, 0.196], ["O", 0.1912, 0.7284, 0.6495], ["Si", 0.7297, 0.0761, 0.7451], ["O", 0.2561, 0.8824, 0.3477], ["O", 0.2606, 0.6287, 0.909], ["B", 0.3554, 0.9013, 0.4029], ["B", 0.8151, 0.5987, 0.682], ["B", 0.5084, 0.1728, 0.7262], ["O", 0.1049, 0.0428, 0.908], ["O", 0.2523, 0.1393, 0.3498], ["O", 0.4611, 0.2273, 0.8164], ["O", 0.7012, 0.811, 0.985], ["O", 0.2944, 0.7904, 0.1726], ["O", 0.0484, 0.8979, 0.0298], ["O", 0.154, 0.5203, 0.292], ["B", 0.2012, 0.6148, 0.6449], ["B", 0.7981, 0.5218, 0.1212], ["O", 0.8604, 0.3922, 0.3447], ["B", 0.8672, 0.4312, 0.7859], ["Si", 0.7612, 0.0852, 0.2627], ["O", 0.4588, 0.4505, 0.529], ["O", 0.491, 0.6821, 0.2053], ["O", 0.8033, 0.5234, 0.7677], ["Si", 0.1005, 0.1381, 0.6268], ["O", 0.4239, 0.7527, 0.002], ["O", 0.4658, 0.547, 0.9267], ["O", 0.3159, 0.4575, 0.3909], ["O", 0.1853, 0.5487, 0.7384], ["O", 0.0636, 0.2677, 0.6375], ["O", 0.1725, 0.3284, 0.0049], ["O", 0.6121, 0.1588, 0.4943], ["O", 0.2785, 0.3751, 0.5836], ["B", 0.939, 0.6514, 0.0615], ["B", 0.3867, 0.4051, 0.6104], ["B", 0.2823, 0.3049, 0.9828], ["Si", 0.8302, 0.3232, 0.231], ["O", 0.134, 0.879, 0.7592], ["O", 0.5846, 0.9924, 0.9827], ["O", 0.0575, 0.136, 0.3128], ["O", 0.8541, 0.7577, 0.5049], ["O", 0.0249, 0.7135, 0.1032], ["O", 0.0821, 0.3112, 0.8312], ["O", 0.4859, 0.8992, 0.1594], ["B", 0.0837, 0.4914, 0.3806], ["B", 0.4264, 0.4816, 0.4239], ["O", 0.7429, 0.2214, 0.2571], ["O", 0.5173, 0.7789, 0.6263], ["B", 0.8756, 0.5027, 0.3738], ["Si", 0.5482, 0.8178, 0.5004], ["B", 0.615, 0.3252, 0.9783], ["Si", 0.3926, 0.6615, 0.9057], ["Si", 0.6485, 0.9048, 0.9006], ["Si", 0.5549, 0.0083, 0.1147], ["O", 0.9533, 0.4104, 0.7132], ["O", 0.7986, 0.1865, 0.7878]]}, "structure_after_r2scan": {"lattice_angstrom": [[12.515, -0.375, -0.466], [-0.375, 11.937, 0.036], [-0.466, 0.036, 11.757]], "sites_fractional": [["O", 0.3667, 0.2171, 0.0477], ["O", 0.4588, 0.1777, 0.6224], ["O", 0.7738, 0.4192, 0.1415], ["O", 0.562, 0.8427, 0.7929], ["B", 0.5086, 0.7603, 0.7277], ["O", 0.4528, 0.7981, 0.412], ["O", 0.7221, 0.6002, 0.0828], ["B", 0.2071, 0.539, 0.8722], ["B", 0.7824, 0.2658, 0.8857], ["Si", 0.6735, 0.0485, 0.5034], ["O", 0.9201, 0.6635, 0.6855], ["O", 0.1285, 0.1386, 0.4989], ["O", 0.7797, 0.568, 0.3941], ["B", 0.9359, 0.7424, 0.6003], ["O", 0.4246, 0.3831, 0.7155], ["B", 0.0271, 0.3291, 0.7377], ["O", 0.7455, 0.5976, 0.6089], ["Si", 0.4335, 0.7821, 0.1129], ["O", 0.3998, 0.1736, 0.4325], ["B", 0.2086, 0.4817, 0.5311], ["O", 0.7458, 0.0551, 0.3968], ["O", 0.8842, 0.0686, 0.2409], ["O", 0.1544, 0.4678, 0.9433], ["B", 0.4038, 0.3104, 0.8025], ["O", 0.432, 0.6883, 0.7697], ["O", 0.1436, 0.8585, 0.1761], ["B", 0.0623, 0.8311, 0.095], ["O", 0.846, 0.3625, 0.8921], ["O", 0.5416, 0.301, 0.038], ["O", 0.3926, 0.9805, 0.4165], ["B", 0.5906, 0.5237, 0.9048], ["B", 0.1095, 0.8109, 0.6962], ["O", 0.2146, 0.5943, 0.5734], ["O", 0.7001, 0.2468, 0.9564], ["B", 0.4752, 0.2103, 0.063], ["B", 0.2366, 0.5566, 0.319], ["O", 0.0221, 0.1072, 0.0848], ["O", 0.8652, 0.6944, 0.9609], ["B", 0.2468, 0.8339, 0.2006], ["O", 0.1078, 0.4503, 0.4772], ["Si", 0.7356, 0.6809, 0.9708], ["O", 0.3012, 0.5989, 0.2402], ["O", 0.1868, 0.1161, 0.7266], ["O", 0.7499, 0.071, 0.6192], ["Si", 0.7574, 0.662, 0.487], ["O", 0.6126, 0.9268, 0.5135], ["Si", 0.9816, 0.1524, 0.2018], ["O", 0.0058, 0.0615, 0.6738], ["B", 0.4115, 0.6112, 0.2641], ["O", 0.3314, 0.3312, 0.8783], ["B", 0.4848, 0.1623, 0.5134], ["B", 0.0361, 0.025, 0.0088], ["O", 0.9066, 0.5648, 0.1095], ["O", 0.9346, 0.2765, 0.1827], ["O", 0.5096, 0.1147, 0.1129], ["O", 0.027, 0.8096, 0.6112], ["B", 0.1465, 0.1277, 0.3866], ["B", 0.1397, 0.3541, 0.9271], ["O", 0.9672, 0.5599, 0.3995], ["O", 0.5985, 0.1127, 0.7503], ["O", 0.6538, 0.6177, 0.8748], ["O", 0.7368, 0.971, 0.8242], ["O", 0.6497, 0.7236, 0.4482], ["O", 0.4594, 0.5528, 0.3541], ["B", 0.3401, 0.0782, 0.4004], ["Si", 0.0948, 0.0265, 0.7771], ["O", 0.6361, 0.4235, 0.9156], ["O", 0.6832, 0.0157, 0.1809], ["O", 0.1795, 0.7296, 0.7095], ["Si", 0.723, 0.0847, 0.75], ["O", 0.2889, 0.8383, 0.3113], ["O", 0.2923, 0.6064, 0.9155], ["B", 0.3775, 0.8726, 0.3786], ["B", 0.8292, 0.5938, 0.69], ["B", 0.5099, 0.1697, 0.7284], ["O", 0.0666, 0.0561, 0.9037], ["O", 0.2372, 0.0808, 0.3564], ["O", 0.4646, 0.2184, 0.8166], ["O", 0.6991, 0.8076, 0.9747], ["O", 0.3084, 0.8086, 0.1145], ["O", 0.0162, 0.9129, 0.0311], ["O", 0.13, 0.5655, 0.3132], ["B", 0.1898, 0.6212, 0.6786], ["B", 0.8009, 0.5269, 0.1116], ["O", 0.8582, 0.3988, 0.3459], ["B", 0.8737, 0.4271, 0.8004], ["Si", 0.7627, 0.0912, 0.2672], ["O", 0.4389, 0.4629, 0.5348], ["O", 0.4693, 0.6812, 0.1993], ["O", 0.8205, 0.5209, 0.7789], ["Si", 0.0955, 0.1553, 0.6258], ["O", 0.4543, 0.7441, 0.986], ["O", 0.4856, 0.5349, 0.9219], ["O", 0.2867, 0.5046, 0.4148], ["O", 0.1747, 0.5387, 0.7591], ["O", 0.055, 0.2791, 0.6416], ["O", 0.1983, 0.2868, 0.0015], ["O", 0.5844, 0.1414, 0.4851], ["O", 0.2659, 0.4025, 0.5946], ["B", 0.9341, 0.6617, 0.0502], ["B", 0.3738, 0.4155, 0.6161], ["B", 0.3013, 0.2773, 0.977], ["Si", 0.8291, 0.3298, 0.229], ["O", 0.1263, 0.8984, 0.7706], ["O", 0.5884, 0.9832, 0.9694], ["O", 0.0749, 0.161, 0.303], ["O", 0.8609, 0.752, 0.5102], ["O", 0.0263, 0.7208, 0.0855], ["O", 0.0767, 0.3041, 0.8414], ["O", 0.505, 0.8945, 0.1499], ["B", 0.0674, 0.522, 0.3976], ["B", 0.3993, 0.5056, 0.4352], ["O", 0.7448, 0.2244, 0.2494], ["O", 0.5266, 0.7489, 0.6162], ["B", 0.868, 0.5082, 0.3805], ["Si", 0.5619, 0.8008, 0.4976], ["B", 0.6256, 0.3239, 0.9734], ["Si", 0.415, 0.6441, 0.8979], ["Si", 0.6453, 0.8992, 0.8898], ["Si", 0.5724, 0.0029, 0.1024], ["O", 0.946, 0.4001, 0.7262], ["O", 0.7996, 0.1871, 0.8063]]}, "run_times": ["r²SCAN and HSE06 on the channel's crystal in our DFT code (4 atoms): 11 s on 16 vCPUs (Intel Xeon).", "melt, quench and vibrations of the glass with PET-MAD, 6 runs (122 atoms): 3,796 to 4,009 s each on 4 vCPUs (AMD EPYC).", "r²SCAN relaxation of the glass in our DFT code, 6 runs (122 atoms): 417 to 1,192 s each on 16 vCPUs (AMD EPYC, Intel Xeon).", "levels of the glass in our DFT code, once with HSE06 and twice with dielectric-dependent PBE0, 6 runs (122 atoms): 204 to 392 s each on 16 vCPUs (AMD EPYC).", "melt and quench of the insulator on the channel with PET-MAD, 10 runs (307 atoms): 1,532 to 2,630 s each on 16 vCPUs (AMD EPYC).", "r²SCAN relaxation of the stack in our DFT code, 10 runs (397 atoms): 406 to 893 s each on 16 vCPUs (AMD EPYC, Intel Xeon)."]}